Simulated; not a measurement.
{"formula": "Ca2Rh2GeSi", "space_group": "P4mm", "property": "electric field gradients and quadrupole couplings", "method": {"name": "r²SCAN", "program": "dft", "known_error": "In our tests on 74 crystals, 83 quadrupole couplings of various elements lay typically 10% from the measured ones, and within 25% four times in five, though small ones can be far off."}, "notes": ["The gradients are for atoms at rest. Vzz is the tensor's principal value of largest size. A coupling is the size of eQVzz/h, for the isotope's tabulated quadrupole moment Q (Stone, IAEA, INDC(NDS)-0833, 2021). A site's number counts its element's sites in the structure's order."], "caution": "Some of these results are doubtful; see the notes after them.", "structure": {"cell": {"a": 4.146, "c": 6.937}, "sites": [["Ca", "1a", 0, 0, 0], ["Ca", "1b", 0.5, 0.5, 0.3456], ["Rh", "2c", 0.5, 0, 0.6788], ["Ge", "1a", 0, 0, 0.4734], ["Si", "1b", 0.5, 0.5, 0.8546]], "relaxed_in": "r²SCAN", "starting_structure": "a calculated one from the Open Quantum Materials Database"}, "values": {"sites": {"Ca1": {"Vzz_1e21_V_per_m2": -0.8, "asymmetry": 0.0, "Vzz_axis": "along c (towards a neighbouring Ge)", "isotope": "43Ca", "quadrupole_coupling_size_MHz": 0.79, "highest_NQR_line_MHz": 0.169}, "Ca2": {"Vzz_1e21_V_per_m2": -0.69, "asymmetry": 0.0, "Vzz_axis": "along c (towards a neighbouring Si)", "isotope": "43Ca", "quadrupole_coupling_size_MHz": 0.681, "highest_NQR_line_MHz": 0.146}, "Rh": {"Vzz_1e21_V_per_m2": -0.83, "asymmetry": 0.66}, "Ge": {"Vzz_1e21_V_per_m2": -2.35, "asymmetry": 0.0, "isotope": "73Ge", "quadrupole_coupling_size_MHz": 11.1, "highest_NQR_line_MHz": 1.85}, "Si": {"Vzz_1e21_V_per_m2": -0.33, "asymmetry": 0.0}}}, "ground_state": {"method": "r²SCAN", "program": "dft", "energy_above_hull_meV_per_atom": 48, "magnetic_order": "none"}, "notes_on_the_results": {"notes": ["At Rh, Ge and Si, a coarser mesh of k-points may change the gradient by up to a quarter, or by 0.04 × 10²¹ V/m² where it is small."]}, "run_times": {"this_property": ["r²SCAN single point with electric field gradients (6 atoms, 3,136 k-points): 12 s on 16 vCPUs (AMD EPYC).", "r²SCAN single point with electric field gradients (6 atoms, 1,536 k-points): 25 s on 4 vCPUs (AMD EPYC).", "Together these used 4.9 vCPU-minutes."]}}